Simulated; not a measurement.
{"series": "Ions by the loss of Cl from CF₃₋ₙClₙ, in the gas", "what_changes": "the number of F ligands that Cl replaces, n", "about": "These values are gathered from the members' own records, and the series may have further members that aren't given here. A pair of members is compared in the methods that have both. The methods disagree on it if two put it in opposite orders, each by more than any stated margin, and it's otherwise too close to tell if one is within that margin. Signs are counted likewise. A percentage is null where the mean size is within the margin. Agreement between methods doesn't show that they're right.", "quantities": [{"quantity": "the threshold at 0 K of dissociative attachment, with the electron on what is lost, in eV", "methods_and_checks": ["A threshold is the least energy that an electron has to bring for the parts at rest, with no barrier or resonance calculated, and a negative one means that the step gives out energy. Single points in PySCF, in a triple-zeta basis with diffuse functions (quadruple zeta for CCSD(T)), on ωB97X-D3(BJ) structures, with a shared spin–orbit shift and, unless the value is vertical, zero-point energy. A member may never have been made. Each ion has the lowest form that any start reached. Other isomers weren't searched for, and may lie lower. Thresholds of attachment aren't checked against measurements."], "members": [{"member": "e⁻ + CF2Cl → CF2 + Cl⁻", "ωB97M-V": -1.57, "PBE0-D3(BJ)": -1.13, "r²SCAN-D4": -1.11, "B2GP-PLYP-D3(BJ)": -1.41, "CCSD(T)": -1.55}, {"member": "e⁻ + CFCl2 → CFCl + Cl⁻", "ωB97M-V": -1.1, "PBE0-D3(BJ)": -0.71, "r²SCAN-D4": -0.75, "B2GP-PLYP-D3(BJ)": -0.95, "CCSD(T)": -1.1}], "agreement": {"margin": 0.05, "all methods": {"on_each_member's_sign": {"agree": 2, "disagree": 0}, "on_each_pair's_order": {"agree": 1, "disagree": 0}}, "PBE0-D3(BJ) against ωB97M-V": {"on_each_member's_sign": {"agree": 2, "disagree": 0}, "on_each_pair's_order": {"agree": 1, "disagree": 0}, "mean_difference": 0.415, "mean_absolute_difference_as_percent_of_the_mean_size": 31.1, "mean_absolute_difference_in_changes_between_members_as_percent_of_their_mean_size": 10.6}, "r²SCAN-D4 against ωB97M-V": {"on_each_member's_sign": {"agree": 2, "disagree": 0}, "on_each_pair's_order": {"agree": 1, "disagree": 0}, "mean_difference": 0.405, "mean_absolute_difference_as_percent_of_the_mean_size": 30.3, "mean_absolute_difference_in_changes_between_members_as_percent_of_their_mean_size": 23.4}, "B2GP-PLYP-D3(BJ) against ωB97M-V": {"on_each_member's_sign": {"agree": 2, "disagree": 0}, "on_each_pair's_order": {"agree": 1, "disagree": 0}, "mean_difference": 0.155, "mean_absolute_difference_as_percent_of_the_mean_size": 11.6, "mean_absolute_difference_in_changes_between_members_as_percent_of_their_mean_size": 2.1}, "CCSD(T) against ωB97M-V": {"on_each_member's_sign": {"agree": 2, "disagree": 0}, "on_each_pair's_order": {"agree": 1, "disagree": 0}, "mean_difference": 0.01, "mean_absolute_difference_as_percent_of_the_mean_size": 0.7, "mean_absolute_difference_in_changes_between_members_as_percent_of_their_mean_size": 4.3}}}, {"quantity": "the threshold at 0 K of dissociative ionisation, in eV", "methods_and_checks": ["A threshold is the least energy that an electron has to bring for the parts at rest, with no barrier or resonance calculated, and a negative one means that the step gives out energy. Single points in PySCF, in a triple-zeta basis with diffuse functions (quadruple zeta for CCSD(T)), on ωB97X-D3(BJ) structures, with a shared spin–orbit shift and, unless the value is vertical, zero-point energy. A member may never have been made. Each ion has the lowest form that any start reached. Other isomers weren't searched for, and may lie lower. The check that follows covers only the members that are marked as within it. On 16 measured thresholds of dissociative ionisation (of halomethanes, three hydrides and three carbonyls), ωB97M-V is off by a mean of 0.25 eV (2.1%), which passes the limit of 3% that was set beforehand, as do its trends."], "members": [{"member": "e⁻ + CF2Cl → CF2⁺ + Cl + 2 e⁻", "ωB97M-V": 13.41, "PBE0-D3(BJ)": 13.52, "r²SCAN-D4": 13.48, "B2GP-PLYP-D3(BJ)": 13.34, "CCSD(T)": 13.39}, {"member": "e⁻ + CFCl2 → CFCl⁺ + Cl + 2 e⁻", "ωB97M-V": 12.6, "PBE0-D3(BJ)": 12.71, "r²SCAN-D4": 12.65, "B2GP-PLYP-D3(BJ)": 12.53, "CCSD(T)": 12.59}], "agreement": {"margin": 0.05, "all methods": {"on_each_member's_sign": {"agree": 2, "disagree": 0}, "on_each_pair's_order": {"agree": 1, "disagree": 0}}, "PBE0-D3(BJ) against ωB97M-V": {"on_each_member's_sign": {"agree": 2, "disagree": 0}, "on_each_pair's_order": {"agree": 1, "disagree": 0}, "mean_difference": 0.11, "mean_absolute_difference_as_percent_of_the_mean_size": 0.8, "mean_absolute_difference_in_changes_between_members_as_percent_of_their_mean_size": 0.0}, "r²SCAN-D4 against ωB97M-V": {"on_each_member's_sign": {"agree": 2, "disagree": 0}, "on_each_pair's_order": {"agree": 1, "disagree": 0}, "mean_difference": 0.06, "mean_absolute_difference_as_percent_of_the_mean_size": 0.5, "mean_absolute_difference_in_changes_between_members_as_percent_of_their_mean_size": 2.5}, "B2GP-PLYP-D3(BJ) against ωB97M-V": {"on_each_member's_sign": {"agree": 2, "disagree": 0}, "on_each_pair's_order": {"agree": 1, "disagree": 0}, "mean_difference": -0.07, "mean_absolute_difference_as_percent_of_the_mean_size": 0.5, "mean_absolute_difference_in_changes_between_members_as_percent_of_their_mean_size": 0.0}, "CCSD(T) against ωB97M-V": {"on_each_member's_sign": {"agree": 2, "disagree": 0}, "on_each_pair's_order": {"agree": 1, "disagree": 0}, "mean_difference": -0.015, "mean_absolute_difference_as_percent_of_the_mean_size": 0.1, "mean_absolute_difference_in_changes_between_members_as_percent_of_their_mean_size": 1.2}}}, {"quantity": "the threshold at 0 K of dissociative attachment, with the electron on what remains, in eV", "methods_and_checks": ["A threshold is the least energy that an electron has to bring for the parts at rest, with no barrier or resonance calculated, and a negative one means that the step gives out energy. Single points in PySCF, in a triple-zeta basis with diffuse functions (quadruple zeta for CCSD(T)), on ωB97X-D3(BJ) structures, with a shared spin–orbit shift and, unless the value is vertical, zero-point energy. A member may never have been made. Each ion has the lowest form that any start reached. Other isomers weren't searched for, and may lie lower. Thresholds of attachment aren't checked against measurements."], "members": [{"member": "e⁻ + CF2Cl → CF2⁻ + Cl", "ωB97M-V": 1.86, "PBE0-D3(BJ)": 2.07, "r²SCAN-D4": 2.03, "B2GP-PLYP-D3(BJ)": 1.85, "CCSD(T)": 1.84}, {"member": "e⁻ + CFCl2 → CFCl⁻ + Cl", "ωB97M-V": 1.49, "PBE0-D3(BJ)": 1.66, "r²SCAN-D4": 1.57, "B2GP-PLYP-D3(BJ)": 1.46, "CCSD(T)": 1.43}], "agreement": {"margin": 0.05, "all methods": {"on_each_member's_sign": {"agree": 2, "disagree": 0}, "on_each_pair's_order": {"agree": 1, "disagree": 0}}, "PBE0-D3(BJ) against ωB97M-V": {"on_each_member's_sign": {"agree": 2, "disagree": 0}, "on_each_pair's_order": {"agree": 1, "disagree": 0}, "mean_difference": 0.19, "mean_absolute_difference_as_percent_of_the_mean_size": 11.3, "mean_absolute_difference_in_changes_between_members_as_percent_of_their_mean_size": 10.8}, "r²SCAN-D4 against ωB97M-V": {"on_each_member's_sign": {"agree": 2, "disagree": 0}, "on_each_pair's_order": {"agree": 1, "disagree": 0}, "mean_difference": 0.125, "mean_absolute_difference_as_percent_of_the_mean_size": 7.5, "mean_absolute_difference_in_changes_between_members_as_percent_of_their_mean_size": 24.3}, "B2GP-PLYP-D3(BJ) against ωB97M-V": {"on_each_member's_sign": {"agree": 2, "disagree": 0}, "on_each_pair's_order": {"agree": 1, "disagree": 0}, "mean_difference": -0.02, "mean_absolute_difference_as_percent_of_the_mean_size": 1.2, "mean_absolute_difference_in_changes_between_members_as_percent_of_their_mean_size": 5.4}, "CCSD(T) against ωB97M-V": {"on_each_member's_sign": {"agree": 2, "disagree": 0}, "on_each_pair's_order": {"agree": 1, "disagree": 0}, "mean_difference": -0.04, "mean_absolute_difference_as_percent_of_the_mean_size": 2.4, "mean_absolute_difference_in_changes_between_members_as_percent_of_their_mean_size": 10.8}}}]}